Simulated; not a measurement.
{"formula": "K2MnU2Te6", "space_group": "C2/m", "property": "band gap", "method": {"name": "HSE06, without phonons or spin–orbit coupling", "program": "dft", "known_error": "We have no test on such magnets, and in our tests on four magnetic dioxides of actinides HSE06 missed the measured gap by 0.3 eV on average."}, "notes": ["The least direct gap is taken within one spin.", "HSE06's band edges were sought on its k-mesh, at points where the ground state's bands lie at or near their edges, and where its own levels pointed to a narrower gap. So a place that symmetry doesn't fix is usually taken from those bands, and is only rough.", "HSE06 can hold up moments and open a false gap in a compound that is really a metal, as many with one d electron or a mixed valence are.", "HSE06 with spin–orbit coupling isn't set up here for magnets.", "Spin–orbit coupling, which is left out, splits a partly filled f shell, and may change this gap markedly.", "Coordinates of k are in the reciprocal axes of the conventional cell.", "The remaining notes are on the crystal's structure and ground state.", "A partly filled 5f shell has several states in r²SCAN, and a calculation can end in one that is up to 0.1 eV per atom above the lowest, with another gap and another ranking of the magnetic orders. In our tests, r²SCAN's volumes for metals with moments on uranium ran from 4% too small to 7% too large.", "DFT can miss strong correlation in the 5f bands of uranium, so the real states at the Fermi level may be quite different.", "r²SCAN+rVV10 can give a metal moments that are too large, or that the real one lacks, and can choose the wrong order."], "caution": "The crystal's structure or ground state is in some doubt; see the notes after the results.", "values": {"band_gap_eV": 1.51, "gap_type": "indirect", "valence_top_at": "near k = (0.43, 0.33, −0.57)", "conduction_bottom_at": "near k = (0.57, 0, −0.43)", "least_direct_gap_eV": 1.55, "least_direct_gap_at": "near k = (0.43, 0.33, −0.57)", "band_gap_with_spin_orbit_eV": null}, "structure": {"cell": {"a": 7.533, "b": 12.991, "c": 8.628, "beta": 107.23}, "sites": [["K", "4g", 0, 0.1699, 0], ["Mn", "2c", 0, 0, 0.5], ["U", "4h", 0, 0.3321, 0.5], ["Te", "4i", 0.2578, 0, 0.2924], ["Te", "8j", 0.2342, 0.1596, 0.7064]], "relaxed_in": "r²SCAN+rVV10", "starting_structure": "a calculated one from the Alexandria database"}, "ground_state": {"method": "r²SCAN+rVV10", "program": "dft", "energy_above_hull_meV_per_atom": 59, "band_gap_eV": 0.0, "band_gap_with_spin_orbit_eV": 0.0, "magnetic_order": "ferromagnetic", "kind_of_order_is_decided_in_this_method": false}, "notes_on_the_results": {"notes": ["At their nearest, the two edges' k-points lie 0.25 Å⁻¹ apart.", "Both edges belong to the majority spin.", "The structure was relaxed as a metal's, since r²SCAN+rVV10 leaves it no gap.", "The remaining notes are on the crystal's structure and ground state.", "The ground state's moments on uranium are the spins alone, without the orbital moments that spin–orbit coupling brings. The real moments on uranium, and their order, may be quite different, and in many such metals they vanish.", "The magnetic order is undecided, since the lowest states are too close to rank with confidence.", "The ground state's bands, in r²SCAN+rVV10, touch or overlap only slightly, and that functional can close a real gap."]}, "run_times": {"this_property": ["HSE06 single point with band energies, with its SCF unconverged, 2 runs (11 atoms, 42 k-points, bands at 6 k-points, spin-polarised): 2.3 to 3.8 min each on 32 vCPUs (Intel Xeon).", "PBEsol+U single point, 2 runs (11 atoms, 8 k-points, spin-polarised): 22 to 52 s each on 4 vCPUs (Intel Xeon).", "PBEsol+U search for the lowest filling of the orbitals (11 atoms, 8 k-points, spin-polarised, light settings): 45 s on 4 vCPUs (Intel Xeon).", "HSE06 single point with band energies (11 atoms, 42 k-points, bands at 6 k-points, spin-polarised): 57 min on 32 vCPUs (Intel Xeon).", "Together these used 34 vCPU-hours."]}}